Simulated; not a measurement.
{"formula": "CsCu2I3", "space_group": "Cmcm", "property": "the gap, split-off energies, and Rashba and valley splittings of an insulator", "method": {"name": "a study of the band edges with spin–orbit coupling, starting from the crystal as relaxed in r²SCAN+rVV10", "program": "dft", "settings": {"functional": "r2SCAN"}, "run_in": "r²SCAN with spin–orbit coupling", "as_run": ["The DFT code calculated the crystal again in r²SCAN with spin–orbit coupling, self-consistently and with no atom moved."], "in_general": "The DFT code finds the band edges self-consistently with spin–orbit coupling, on the ground state's structure. A Rashba or other linear coefficient is half the slope at which the spins' branches part, from where time reversal joins them. In r²SCAN, split-off energies lie typically 5% under the measurements in Carrier and Wei (arXiv:cond-mat/0403409). One giant Rashba splitting matches Sakano's photoemission (arXiv:1205.3005). The gaps are too narrow. The DFT code gives the levels and spins. Our own scripts take their differences and slopes, and take the crystal field out of a split-off energy by Hopfield's model."}, "notes": ["The DFT code calculated the crystal again in r²SCAN with spin–orbit coupling, self-consistently and with no atom moved.", "The crystal has an inversion, which with time reversal keeps every level twofold, so no band's spins are split."], "caution": "Some of these results are doubtful; see the notes after them.", "values": {"band_gap_with_spin–orbit_coupling_in_r²SCAN_in_eV": 2.34, "split-off_energy_of_the_valence_edge_in_r²SCAN_in_eV": null, "spin_splitting_at_the_valence_edge_in_r²SCAN_in_meV": 0, "linear_coefficient_of_the_valence_edge's_spin_splitting_in_r²SCAN_in_eV_Å": 0, "share_of_Rashba's_pattern_in_the_valence_edge's_spins_in_r²SCAN_in_%": 0, "share_of_the_valence_edge's_spins_on_one_axis_in_r²SCAN_in_%": null, "overall_share_of_the_valence_edge's_spins_on_one_axis_in_r²SCAN_in_%": null, "split-off_energy_of_the_conduction_edge_in_r²SCAN_in_eV": null, "spin_splitting_at_the_conduction_edge_in_r²SCAN_in_meV": 0, "linear_coefficient_of_the_conduction_edge's_spin_splitting_in_r²SCAN_in_eV_Å": 0, "share_of_Rashba's_pattern_in_the_conduction_edge's_spins_in_r²SCAN_in_%": 0, "share_of_the_conduction_edge's_spins_on_one_axis_in_r²SCAN_in_%": null, "overall_share_of_the_conduction_edge's_spins_on_one_axis_in_r²SCAN_in_%": null, "valley_splitting_of_the_valence_edge_in_r²SCAN_in_meV": 0}, "structure": {"cell": {"a": 10.077, "b": 13.066, "c": 6.178}, "sites": [["Cs", "4c", 0, 0.1625, 0.25], ["Cu", "8e", 0.3709, 0, 0], ["I", "4c", 0, 0.63, 0.25], ["I", "8g", 0.2219, 0.8846, 0.25]], "relaxed_in": "r²SCAN+rVV10", "starting_structure": "a measured one from the Crystallography Open Database"}, "notes_on_the_results": {"notes": ["Band gap with the coupling: 2.34 eV, direct, at Γ, against 2.40 eV without it.", "Without the coupling, the valence edge at Γ has three levels within 485 meV. With it, the second pair of levels there lies 364 meV lower than the first, and the third 674 meV lower. The closest fit to one threefold level has a split-off energy of 373 meV. That doesn't count as a value, since levels so far apart may be unrelated, and fit by chance.", "Without the coupling, the conduction edge isn't a threefold level that lies clear of the other bands, so it gets no split-off energy."]}, "run_times": {"this_calculation": ["r²SCAN single point, 2 runs (12 atoms): 17 s (24 k-points) and 27 s (90 k-points) on 4 vCPUs (Intel Xeon).", "r²SCAN single point with band energies, 2 runs (12 atoms, 24 k-points): 17 s (bands at 9 k-points) and 23 s (bands at 33 k-points) on 4 vCPUs (Intel Xeon).", "r²SCAN+SOC single point with band energies (12 atoms, 24 k-points, with a search for the band edges over many further k-points): 29 s on 16 vCPUs (AMD EPYC).", "Together these used 13 vCPU-minutes."]}}